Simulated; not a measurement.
{"material": "amorphous Sc₀.₈Ta₀.₂O₁.₇ on InSb", "family": "amorphous insulators on silicon, germanium and other cubic channels", "design": {"channel": "InSb", "host": "Sc", "guest": "Ta", "share": 0.2, "nitrogen": 0}, "what": "one cell of amorphous Sc₀.₈Ta₀.₂O₁.₇", "formula": "Sc32Ta8O68", "method": "Quenched from the melt with the learned potential PET-MAD, which also gave the vibrations, and relaxed with its cell in r²SCAN (our DFT code). The gap with vibrations is from one snapshot, so its difference from the gap at rest is noisy. A gap is at Γ. It passes over one filled level for every 20 anions, and up to as many empty ones that are spread over fewer than ten atoms. Our DFT code is version 0.2.0, and VASP is version 6.6.1, in our patched build r10. PET-MAD gives forces in two ways, as the gradient of its energy and by a quicker direct prediction, which needn't agree with it. This cell was quenched with the gradient, and the glasses in the method's own check against measurements with the direct forces. The optical permittivity is from r²SCAN in VASP.", "check_against_measurements": {"summary": "This method failed its check, against internal photoemission from one group on 12 channels and photoemission from seven groups on silicon. Between channels, a change in the insulator's conduction edge over the channel's valence edge was 0.68 eV off (root mean square), where 0.5 was allowed and predicting no change gives 0.70. A change of insulator was 0.69 eV off for electrons, against 0.64, and 0.87 for holes, against 0.92. Without silica, both were about twice as far off as predicting no change. Against internal photoemission, the conduction edges of insulators other than silica lay 0.5 eV too low on silicon, on average, and 0.5 eV too high on germanium. Barriers for holes were 0.7 eV too high on average, and Al₂O₃'s and HfO₂'s on silicon 0.9 to 2.3 eV too high. Nine of the alloy channels weren't compared, SiGe among them. The channel's gap, which the barrier for electrons subtracts, is unchecked, as are the density, the permittivity and the bonds.", "properties": {}}, "caveats": ["By our own rule, a cell is partly crystallised if its cations' strongest Bragg peak is over half a perfect crystal's. Glassy ones have 0.15 to 0.4 of it, and some lie between.", "The hybrid's gaps of these glasses can miss those of real films by about 2 eV either way. Silica's is 9.9 eV against a measured 8.9 (Afanas'ev and Stesmans, 2000)."], "quench_ps": 14.1, "partly_crystallised": false, "density_g_cm3": 4.747, "optical_permittivity_zz": 4.172, "gap_ev": {"r2scan": 4.19, "hse06": 5.304, "dielectric_dependent_pbe0": 5.976, "dielectric_dependent_pbe0_with_vibrations": 5.551}, "cations": {"Sc": {"anions_around": 6.031, "median_bond_angstrom": 2.118}, "Ta": {"anions_around": 5.625, "median_bond_angstrom": 1.968}}, "largest_force_left_ev_angstrom": 0.049, "structure_from_learned_potential": {"lattice_angstrom": [[11.182, 0.0, 0.0], [0.0, 11.182, 0.0], [0.0, 0.0, 11.182]], "sites_fractional": [["O", 0.0195, 0.3885, 0.6972], ["O", 0.8749, 0.8323, 0.6727], ["O", 0.9394, 0.2869, 0.4719], ["O", 0.4044, 0.9813, 0.6814], ["O", 0.7152, 0.8182, 0.1048], ["O", 0.4919, 0.1897, 0.2986], ["Ta", 0.6742, 0.3972, 0.1318], ["Ta", 0.3327, 0.6413, 0.645], ["Sc", 0.2593, 0.8762, 0.4676], ["O", 0.5292, 0.4248, 0.2166], ["Sc", 0.8051, 0.6034, 0.9779], ["O", 0.9752, 0.9683, 0.1557], ["O", 0.5998, 0.1228, 0.7913], ["Sc", 0.0867, 0.5248, 0.8231], ["Sc", 0.8496, 0.3715, 0.7753], ["O", 0.6263, 0.8828, 0.7596], ["Sc", 0.1202, 0.0956, 0.1847], ["Ta", 0.247, 0.6027, 0.3708], ["O", 0.1142, 0.6947, 0.8883], ["O", 0.1935, 0.0342, 0.5381], ["Sc", 0.5656, 0.0363, 0.3656], ["Sc", 0.9474, 0.584, 0.2313], ["Sc", 0.8354, 0.0995, 0.178], ["O", 0.9216, 0.4909, 0.8987], ["O", 0.3656, 0.5476, 0.9916], ["O", 0.4573, 0.5194, 0.7078], ["Sc", 0.8805, 0.8754, 0.0204], ["O", 0.9949, 0.9325, 0.8853], ["O", 0.2092, 0.8139, 0.0917], ["O", 0.9409, 0.71, 0.0978], ["Sc", 0.3266, 0.3726, 0.6255], ["O", 0.5034, 0.9622, 0.2061], ["O", 0.3395, 0.7507, 0.3405], ["O", 0.1544, 0.4675, 0.4315], ["Ta", 0.8006, 0.3967, 0.4547], ["O", 0.8064, 0.0443, 0.9972], ["Sc", 0.9798, 0.349, 0.0449], ["O", 0.8392, 0.469, 0.1152], ["O", 0.3215, 0.5353, 0.2317], ["Sc", 0.2479, 0.4408, 0.0948], ["O", 0.3323, 0.2913, 0.0521], ["O", 0.2024, 0.6947, 0.5256], ["O", 0.9281, 0.5011, 0.3917], ["Sc", 0.4865, 0.5959, 0.1499], ["Sc", 0.2223, 0.2355, 0.9104], ["Sc", 0.6922, 0.1774, 0.6446], ["Sc", 0.5435, 0.8988, 0.5884], ["O", 0.5377, 0.0705, 0.0005], ["O", 0.3461, 0.3231, 0.799], ["O", 0.1728, 0.9242, 0.3081], ["Sc", 0.0321, 0.5221, 0.5633], ["O", 0.8671, 0.1838, 0.7092], ["Sc", 0.6404, 0.5091, 0.6608], ["Sc", 0.3092, 0.7364, 0.9645], ["O", 0.8558, 0.2665, 0.9296], ["O", 0.6235, 0.0476, 0.5412], ["O", 0.1886, 0.2102, 0.3124], ["O", 0.4266, 0.2825, 0.5097], ["O", 0.6097, 0.8421, 0.4198], ["O", 0.202, 0.2618, 0.5688], ["O", 0.8248, 0.4748, 0.6067], ["O", 0.0761, 0.4393, 0.1799], ["Sc", 0.0359, 0.2269, 0.6222], ["Sc", 0.9557, 0.1126, 0.8807], ["O", 0.0013, 0.6377, 0.6952], ["O", 0.7387, 0.9875, 0.2848], ["O", 0.965, 0.2198, 0.2129], ["O", 0.6369, 0.5524, 0.0488], ["O", 0.2116, 0.5164, 0.6758], ["Ta", 0.7132, 0.811, 0.2822], ["O", 0.1019, 0.6642, 0.294], ["Sc", 0.4317, 0.1531, 0.1322], ["Ta", 0.4689, 0.0184, 0.835], ["O", 0.3845, 0.5471, 0.4801], ["O", 0.6893, 0.2682, 0.4889], ["Ta", 0.02, 0.7919, 0.7798], ["O", 0.326, 0.7184, 0.7859], ["O", 0.6514, 0.6988, 0.6011], ["O", 0.1046, 0.1472, 0.7745], ["O", 0.289, 0.055, 0.1378], ["Sc", 0.0721, 0.816, 0.2002], ["O", 0.6716, 0.3484, 0.7388], ["O", 0.7319, 0.3853, 0.2988], ["Sc", 0.3002, 0.1576, 0.447], ["O", 0.6031, 0.6708, 0.2745], ["Sc", 0.5435, 0.3425, 0.3899], ["O", 0.3971, 0.9908, 0.4273], ["O", 0.4223, 0.7653, 0.5617], ["O", 0.8435, 0.7586, 0.8844], ["O", 0.445, 0.8717, 0.9133], ["O", 0.3196, 0.0853, 0.8671], ["Sc", 0.459, 0.4254, 0.8844], ["Sc", 0.5561, 0.8898, 0.0578], ["Sc", 0.0598, 0.3325, 0.3323], ["Sc", 0.538, 0.662, 0.4452], ["O", 0.142, 0.8658, 0.6987], ["Sc", 0.6832, 0.1835, 0.9485], ["O", 0.7066, 0.6018, 0.808], ["O", 0.6266, 0.4948, 0.4764], ["O", 0.8524, 0.7373, 0.3177], ["O", 0.5843, 0.3353, 0.9836], ["O", 0.0747, 0.1771, 0.0112], ["Ta", 0.7377, 0.7603, 0.7355], ["Sc", 0.2213, 0.0225, 0.71], ["O", 0.7109, 0.225, 0.1297], ["Sc", 0.3324, 0.887, 0.2114], ["O", 0.4359, 0.7597, 0.1025], ["O", 0.1392, 0.4018, 0.9498]]}, "structure_after_r2scan": {"lattice_angstrom": [[10.801, -0.031, -0.266], [-0.031, 11.124, 0.004], [-0.266, 0.004, 11.578]], "sites_fractional": [["O", 0.0216, 0.3916, 0.6991], ["O", 0.8536, 0.7963, 0.7259], ["O", 0.9456, 0.3036, 0.4657], ["O", 0.4013, 0.0148, 0.6702], ["O", 0.728, 0.8656, 0.1395], ["O", 0.4755, 0.1946, 0.3119], ["Ta", 0.6841, 0.3965, 0.132], ["Ta", 0.338, 0.633, 0.6373], ["Sc", 0.2542, 0.8627, 0.4558], ["O", 0.5498, 0.4212, 0.2258], ["Sc", 0.7979, 0.5997, 0.975], ["O", 0.9751, 0.9571, 0.152], ["O", 0.6014, 0.1337, 0.7921], ["Sc", 0.0873, 0.5185, 0.8199], ["Sc", 0.8439, 0.3754, 0.7694], ["O", 0.5972, 0.9004, 0.7485], ["Sc", 0.1247, 0.0768, 0.1896], ["Ta", 0.2508, 0.5833, 0.3625], ["O", 0.1257, 0.6914, 0.8914], ["O", 0.1892, 0.0106, 0.5208], ["Sc", 0.5762, 0.0482, 0.3684], ["Sc", 0.9324, 0.5669, 0.2354], ["Sc", 0.8298, 0.0825, 0.1792], ["O", 0.9118, 0.5188, 0.867], ["O", 0.3754, 0.5483, 0.9987], ["O", 0.4566, 0.508, 0.6925], ["Sc", 0.8663, 0.8703, 0.0199], ["O", 0.9804, 0.912, 0.8904], ["O", 0.2152, 0.7963, 0.0911], ["O", 0.9232, 0.6984, 0.0867], ["Sc", 0.3314, 0.3537, 0.6502], ["O", 0.516, 0.9729, 0.2045], ["O", 0.3571, 0.7353, 0.3366], ["O", 0.1702, 0.4454, 0.425], ["Ta", 0.8037, 0.4204, 0.4489], ["O", 0.8037, 0.0467, 0.9973], ["Sc", 0.9858, 0.3243, 0.0536], ["O", 0.8496, 0.4548, 0.0825], ["O", 0.3339, 0.5176, 0.2346], ["Sc", 0.252, 0.4382, 0.0914], ["O", 0.3252, 0.2801, 0.0672], ["O", 0.193, 0.6742, 0.5095], ["O", 0.9383, 0.5353, 0.4131], ["Sc", 0.4935, 0.5983, 0.158], ["Sc", 0.2275, 0.2316, 0.9168], ["Sc", 0.6659, 0.2021, 0.6333], ["Sc", 0.527, 0.915, 0.5778], ["O", 0.5336, 0.0749, 0.9939], ["O", 0.3551, 0.3381, 0.823], ["O", 0.1773, 0.9088, 0.2935], ["Sc", 0.0542, 0.5335, 0.5576], ["O", 0.8465, 0.2054, 0.6837], ["Sc", 0.6388, 0.5175, 0.6425], ["Sc", 0.3179, 0.7345, 0.9597], ["O", 0.8616, 0.2627, 0.917], ["O", 0.6187, 0.0615, 0.5391], ["O", 0.1893, 0.1875, 0.3255], ["O", 0.4363, 0.2794, 0.5299], ["O", 0.6192, 0.8499, 0.4302], ["O", 0.2113, 0.2217, 0.6009], ["O", 0.8211, 0.4779, 0.6056], ["O", 0.0792, 0.4224, 0.1844], ["Sc", 0.0176, 0.2348, 0.6244], ["Sc", 0.958, 0.1008, 0.8896], ["O", 0.0267, 0.6453, 0.6874], ["O", 0.756, 0.0032, 0.3179], ["O", 0.9671, 0.2046, 0.2052], ["O", 0.6399, 0.5586, 0.0634], ["O", 0.218, 0.5032, 0.6634], ["Ta", 0.7288, 0.8248, 0.2988], ["O", 0.1073, 0.6447, 0.2771], ["Sc", 0.4366, 0.1461, 0.1411], ["Ta", 0.4707, 0.0203, 0.8276], ["O", 0.397, 0.5489, 0.4764], ["O", 0.6873, 0.2852, 0.4621], ["Ta", 0.0353, 0.7876, 0.7819], ["O", 0.3389, 0.6919, 0.7834], ["O", 0.6225, 0.7025, 0.6141], ["O", 0.0837, 0.144, 0.7749], ["O", 0.2922, 0.042, 0.1364], ["Sc", 0.0711, 0.7984, 0.1892], ["O", 0.657, 0.3619, 0.7306], ["O", 0.7882, 0.4344, 0.2794], ["Sc", 0.3083, 0.1411, 0.4576], ["O", 0.6143, 0.687, 0.2784], ["Sc", 0.522, 0.3546, 0.3981], ["O", 0.404, 0.9816, 0.4257], ["O", 0.3996, 0.777, 0.5604], ["O", 0.725, 0.7818, 0.9309], ["O", 0.4405, 0.8744, 0.9098], ["O", 0.3139, 0.0872, 0.8543], ["Sc", 0.4861, 0.4554, 0.8758], ["Sc", 0.565, 0.8957, 0.0532], ["Sc", 0.0645, 0.3143, 0.3296], ["Sc", 0.531, 0.6811, 0.4351], ["O", 0.1472, 0.8776, 0.7095], ["Sc", 0.6824, 0.1868, 0.9478], ["O", 0.6693, 0.5934, 0.8139], ["O", 0.6348, 0.5094, 0.4585], ["O", 0.8764, 0.7475, 0.312], ["O", 0.5999, 0.3494, 0.9775], ["O", 0.0804, 0.1616, 0.0125], ["Ta", 0.6947, 0.7594, 0.763], ["Sc", 0.2156, 0.0471, 0.6906], ["O", 0.7061, 0.2228, 0.1361], ["Sc", 0.3432, 0.8765, 0.2086], ["O", 0.4504, 0.7631, 0.0997], ["O", 0.1308, 0.3961, 0.9529]]}, "run_times": ["r²SCAN and HSE06 on the channel's crystal in our DFT code (8 atoms): 59 s on 16 vCPUs (AMD EPYC).", "melt and quench of the insulator on the channel with PET-MAD, 10 runs (278 atoms): 1,258 to 1,585 s each on 16 vCPUs (AMD EPYC).", "r²SCAN relaxation of the stack in our DFT code, 10 runs (278 atoms): 503 to 849 s each on 16 vCPUs (AMD EPYC, Intel Xeon).", "melt, quench and vibrations of the glass with PET-MAD, on its energy's gradient, 6 runs (108 atoms): 2,922 to 3,204 s each on 4 vCPUs (Intel Xeon).", "r²SCAN relaxation of the glass in our DFT code, 6 runs (108 atoms): 87 to 781 s each on 16 vCPUs (AMD EPYC, Intel Xeon).", "levels of the glass in our DFT code, once with HSE06 and twice with dielectric-dependent PBE0, 6 runs (108 atoms): 212 to 793 s each on 16 vCPUs (AMD EPYC, Intel Xeon)."]}